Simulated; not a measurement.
{"formula": "CaSnO3", "space_group": "Pnma", "property": "relaxed structure and ground state", "method": {"name": "PBE0", "program": "dft", "in_general": "The crystal is relaxed with density functional theory in a plane-wave PAW code, using PBE0, a hybrid functional with a quarter of exact exchange, with spin. DFT starts from a learned potential's guess (PET-MAD or PET-OMat) where that lies near the starting structure, and from the starting structure too where the guess goes far. A few collinear magnetic orders are tried wherever a moment survives, and the relaxation keeps the starting symmetry unless such an order lowers it. All this is at 0 K, for perfectly ordered crystals, without zero-point energy, spin–orbit coupling, a Hubbard U or long-range dispersion forces. Here r²SCAN relaxes each crystal first and searches its magnetic orders. PBE0 then relaxes it again on a coarser k-mesh, and its energy is corrected to the usual mesh by the change that r²SCAN shows between the two. In HSE06, where we tested it, that leaves an error of about 2 meV per atom in an insulator, and up to 20 in a metal. Where both functionals give a crystal no moments and a gap of over 0.15 eV, and r²SCAN shows that the coarser mesh displaces its structure, that is corrected in the same way.", "caveats": ["Here k is in the reciprocal axes of the conventional cell. PBE0 is meant for wide gaps. In our tests, those that it put under 5 eV were 0.5 eV too wide on average, though ZnO's and AgCl's were a little too narrow."]}, "structure": {"cell": {"a": 5.672, "b": 7.887, "c": 5.509}, "sites": [["Ca", "4c", 0.052, 0.25, 0.4863], ["Sn", "4a", 0, 0, 0], ["O", "4c", 0.4616, 0.25, 0.6023], ["O", "8d", 0.2019, 0.5537, 0.6987]], "relaxed_in": "PBE0", "starting_structure": "a measured one from the Crystallography Open Database", "before_relaxation": {"space_group": "Pnma", "cell": {"a": 5.681, "b": 7.906, "c": 5.532}, "sites": [["Ca", "4c", 0.0509, 0.25, 0.4869], ["Sn", "4a", 0, 0, 0], ["O", "4c", 0.4615, 0.25, 0.5994], ["O", "8d", 0.2019, 0.5514, 0.6992]]}}, "values": {"volume_Å3_per_atom": 12.32, "density_g_per_cm3": 5.57, "formation_energy_eV_per_atom": -2.316, "band_gap_eV": 4.97, "least_direct_gap_eV": 5.06, "magnetic_order": "none"}, "measured": ["Measured at an unlisted temperature: a = 5.681 Å, b = 7.906 Å and c = 5.532 Å (Vegas et al., Acta Crystallographica B, 1986; COD 9015404). The relaxed volume is 0.8% smaller. In the measured cell, the relaxed fractional coordinates put every atom within 0.02 Å of its measured place."], "notes_on_the_results": {"notes": ["Relaxed CaSnO₃: space group Pnma, 20 atoms in the primitive cell, 12.32 Å³ per atom, 5.57 g/cm³", "Neighbours: Ca has 8 O at 2.32 to 2.80 Å [1 more O at 3.28 Å]. Sn has 6 O at 2.06 Å [SnO₆ octahedron]. O1 has 2 Sn at 2.06 Å (146° apart) and 2 Ca at 2.32 and 2.41 Å. O2 has 2 Sn at 2.06 Å (147° apart) and 3 Ca (1 at 2.35, 1 at 2.62 and 1 at 2.80 Å). The shortest Ca–Sn distance is 3.22 Å, Ca–Ca 3.85 Å and Sn–Sn 3.94 Å.", "Formation energy: −2.316 eV per atom, from fcc Ca (space group Fm-3m), grey Sn (space group Fd-3m) and O₂ molecules.", "Magnetism: no moments.", "r²SCAN had relaxed the crystal to 12.37 Å³ per atom.", "Band gap (PBE0): 4.97 eV, indirect, from the zone-boundary point k = (0.5, 0, 0.5) to Γ. The least direct gap is 5.06 eV, at Γ. On this structure r²SCAN's gap is 3.30 eV, and its least direct gap is 3.41 eV. Here k is in the reciprocal axes of the conventional cell. PBE0 is meant for wide gaps. In our tests, those that it put under 5 eV were 0.5 eV too wide on average, though ZnO's and AgCl's were a little too narrow."]}, "run_times": {"this_calculation": ["r²SCAN single point, 4 runs (20 atoms): from 10 s (36 k-points, spin-polarised) to 52 s (150 k-points) on 4 vCPUs, summing to 98 s.", "r²SCAN relaxation (20 atoms, 36 k-points, 5 steps): 17 s on 4 vCPUs (Intel Xeon).", "PBE0 relaxation (20 atoms, 18 k-points, 5 steps): 40 s on 16 vCPUs (Intel Xeon).", "r²SCAN single point with band energies (20 atoms, 36 k-points, bands at 71 k-points): 21 s on 16 vCPUs (Intel Xeon).", "r²SCAN single point with band energies (20 atoms, 36 k-points, bands at 8 k-points): 12 s on 4 vCPUs (AMD EPYC).", "PBE0 single point with band energies (20 atoms, 24 k-points, bands at 3 k-points): 42 s on 16 vCPUs (Intel Xeon).", "Together these used 36 vCPU-minutes."]}}